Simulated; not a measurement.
{"material": "Sc3SnB", "space_group": "Pm-3m (221)", "method": "Plane-wave PAW DFT in our DFT code, on a perfect, fully ordered crystal, which may really be disordered, or stable only at another pressure or temperature. The main method, r²SCAN, relaxed it at 0 K within its space group, and searched its primitive cell for a lower electronic or magnetic state. Its Fermi surface is in r²SCAN, PBEsol, LAK (the meta-GGA of Lebeda, Aschebrock and Kümmel), HSE06 and r²SCAN with spin–orbit coupling, all from that structure and any moments, with no further search. Spin–orbit coupling is left out unless it's named. The interpolated bands were cut into sheets at a row of energies, for a thermal mean at 295 K, and Chambers's formula was summed over the electrons' semiclassical orbits on them, without magnetic breakdown. Except in any section on phonons, the scattering isn't calculated. Every state is assumed to have either the same mean free path λ or the same relaxation time, whose size then cancels from the weak-field Hall coefficient. In r²SCAN, PBEsol, LAK, HSE06 and r²SCAN with spin–orbit coupling the sheets are the program's coarser ones, since the run with the usual ones failed. The Hall tensors for assumed scattering in r²SCAN, PBEsol, LAK, HSE06 and r²SCAN with spin–orbit coupling, at 295 K, and any bands' parts of them, come instead from further runs, in which our own code summed the weak-field limit of Chambers's formula over the sheets' triangles, with no orbits. Those sheets were cut at the usual accuracy. In r²SCAN, PBEsol, LAK, HSE06 and r²SCAN with spin–orbit coupling that sum took a denser row of energies, since its terms change sharply with energy.", "definitions": "The Hall tensor R is that of E = (R B) × J, and is negative for electrons. Its mean is a third of its trace. The Hall density is 1/|eR|, from that mean, and counts the carriers only for a single round pocket. ρλ is the resistivity times an equal path, and its mean is that of the mean conductivity. The Hall mobility is the size of the mean R over the mean resistivity, so in an anisotropic metal it mixes directions. It's left out where the anisotropy is extreme, or puts it above the mobility for every choice of axes. The ballistic conductance is per area of the named plane. x lies along a, y in the plane of a and b, and z at right angles to both.", "tests": "Our tests, as shares of a Hall tensor's largest component (or of 0.5e-10 m³/C, if that is more), for assumed scattering: in the main method, finer meshes and sheets moved about 4,000 metals' tensors at 0 K by a median 0.3%, about one in 100 by over 10%, and the worst by 56%. Our own sum over the triangles stands in for the orbits where the usual sheets failed, where ρλ differs over tenfold between directions, or where the tensors at 0 and 295 K lie very far apart. In PBEsol, VASP with BoltzTraP2 repeated 131 cells of up to 8 atoms within a median 2.5% for equal paths and 5% for equal times, though a tenth were over about 20% off, and the worst 73%. The finer settings moved the mean transverse magnetoresistance at 100 T nm by a median 0.3% of itself and up to 20%, where it's over 0.001%. HSE06's k-mesh is twice as coarse as the others', and neither it nor the phonons' meshes were tested.", "lab_check": "Our Hall coefficients missed their lab check, which was fixed beforehand for equal paths. In 15 nonmagnetic compounds at room temperature, two of them silicides and none an aluminide, the main method's differed from the measured ones by a median 59%, with one sign wrong, and 5 of 14 elements' signs were wrong too. For equal times the compounds' differed by 57%, with no sign wrong. With the phonons' own scattering they differed by 39%, with no sign wrong, in the 14 that gave a value. Most of the measurements are of films or were read off figures, and three doubtful ones were left out. Other studies of three of our worst misses, which we looked for only afterwards, differ from those used by up to tenfold and lie nearer to ours, so these figures may overstate our errors up to twofold.", "series": ["Crystals in Pm-3m with 1 B, 3 Sc and 1 X in the primitive cell: Hall coefficients"], "doubts": ["Some of these results are doubtful; see the notes after them."], "with_the_phonons'_scattering": {"method": "The linearised Boltzmann equation was solved at 295 K, at each functional's own 0 K lattice and without spin–orbit coupling, with harmonic phonons and their couplings from density-functional perturbation theory. It leaves out thermal expansion, anharmonicity, defects and all other scattering. The mean free path is ρλ over the resistivity, averaged over three axes.", "by_method": {"r²SCAN": {"Hall_coefficient_1e-10_m3_C": -18.6, "resistivity_uohm_cm": 56.5, "mean_free_path_nm": 10.4, "Hall_mobility_cm2_V_s": 33.0, "cell_lengths_A": [4.648, 4.648, 4.648]}}, "the_resistivity's_lab_check": "This method missed its lab check. At room temperature the main method differed from the measured phonon-limited resistivities of 10 compounds by a factor of 1.6 on average (7 too low). Studies of one compound can differ by 70%. It differed from 16 less certain values, most of which include defects' resistance, by a factor of 1.9 on average (15 too low)."}, "Hall_coefficient_at_295_K_for_assumed_scattering_1e-10_m3_C": {"r²SCAN": {"equal_mean_free_paths": 4.98, "equal_relaxation_times": -20.7}, "PBEsol": {"equal_mean_free_paths": 3.34, "equal_relaxation_times": -19.9}, "LAK": {"equal_mean_free_paths": 0.012, "equal_relaxation_times": -27.3}, "HSE06": {"equal_mean_free_paths": 0.95, "equal_relaxation_times": -33.4}, "r²SCAN with spin–orbit coupling": {"equal_mean_free_paths": 4.89, "equal_relaxation_times": -20.7}}, "its_mean_for_equal_paths": {"sign": "It's within 0.05e-10 m³/C of zero in at least one method, so its sign is unsure.", "range_across_methods_1e-10_m3_C": 4.97, "as_percent_of_their_mean_size": 180.0, "equal_times_give_the_opposite_sign_in": ["r²SCAN", "PBEsol", "HSE06", "r²SCAN with spin–orbit coupling"]}, "by_band_in_r²SCAN_for_equal_paths": {"about": "The bands near the Fermi level, upwards in energy, but for those with next to no part. Two that a screw axis sticks together on a face of the zone count as one.", "bands": [{"percent_of_the_conductivity": 0.0, "part_of_the_mean_Hall_coefficient_1e-10_m3_C": 0.034}, {"percent_of_the_conductivity": 1.1, "part_of_the_mean_Hall_coefficient_1e-10_m3_C": 1.85}, {"percent_of_the_conductivity": 52.7, "part_of_the_mean_Hall_coefficient_1e-10_m3_C": 32.5}, {"percent_of_the_conductivity": 45.5, "part_of_the_mean_Hall_coefficient_1e-10_m3_C": -28.3}, {"percent_of_the_conductivity": 0.7, "part_of_the_mean_Hall_coefficient_1e-10_m3_C": -1.02}]}, "magnetoresistance": {"about": "The rise of the resistivity in a field, in % and to no finer than 0.001, for equal paths. It depends only on the field times the path. A mean is over fields and currents along x, y and z. These values have no lab check.", "transverse_mean": {"r²SCAN": {"100 T nm": 7.6, "1000 T nm": 160.0}, "PBEsol": {"100 T nm": 7.3, "1000 T nm": 150.0}, "LAK": {"100 T nm": 8.1, "1000 T nm": 170.0}, "HSE06": {"100 T nm": 8.4, "1000 T nm": 190.0}, "r²SCAN with spin–orbit coupling": {"100 T nm": 7.6, "1000 T nm": 160.0}}, "longitudinal_mean": {"r²SCAN": {"100 T nm": 4.2, "1000 T nm": 43.0}, "PBEsol": {"100 T nm": 4.1, "1000 T nm": 41.0}, "LAK": {"100 T nm": 4.1, "1000 T nm": 45.0}, "HSE06": {"100 T nm": 4.6, "1000 T nm": 48.0}, "r²SCAN with spin–orbit coupling": {"100 T nm": 4.3, "1000 T nm": 44.0}}}, "Fermi_surface": {"r²SCAN": {"rho_lambda_1e-16_ohm_m2": 59.6, "mean_speed_1e5_m_s": 2.87, "ballistic_conductance_1e15_S_m2": {"(001)": 0.125, "(110)": 0.124, "(111)": 0.128}}, "PBEsol": {"rho_lambda_1e-16_ohm_m2": 52.5, "mean_speed_1e5_m_s": 2.82, "ballistic_conductance_1e15_S_m2": {"(001)": 0.142, "(110)": 0.141, "(111)": 0.145}}, "LAK": {"rho_lambda_1e-16_ohm_m2": 59.1, "mean_speed_1e5_m_s": 2.84, "ballistic_conductance_1e15_S_m2": {"(001)": 0.126, "(110)": 0.124, "(111)": 0.129}}, "HSE06": {"rho_lambda_1e-16_ohm_m2": 77.6, "mean_speed_1e5_m_s": 3.05, "ballistic_conductance_1e15_S_m2": {"(001)": 0.0964, "(110)": 0.095, "(111)": 0.0982}}, "r²SCAN with spin–orbit coupling": {"rho_lambda_1e-16_ohm_m2": 59.5, "mean_speed_1e5_m_s": 2.83, "ballistic_conductance_1e15_S_m2": {"(001)": 0.125, "(110)": 0.124, "(111)": 0.128}}}, "at_0_K": {"Hall_coefficient_1e-10_m3_C": {"r²SCAN": {"equal_mean_free_paths": 21.2, "equal_relaxation_times": -14.6}, "PBEsol": {"equal_mean_free_paths": 17.2, "equal_relaxation_times": -15.3}, "LAK": {"equal_mean_free_paths": 39.1, "equal_relaxation_times": -18.2}, "HSE06": {"equal_mean_free_paths": 45.0, "equal_relaxation_times": -23.3}, "r²SCAN with spin–orbit coupling": {"equal_mean_free_paths": 21.6, "equal_relaxation_times": -14.5}}, "largest_change_of_a_component_with_finer_meshes_and_sheets_in_r²SCAN": {"equal_mean_free_paths": {"1e-10_m3_C": 0.042, "percent_of_the_largest_component": 0.2}, "equal_relaxation_times": {"1e-10_m3_C": 0.03, "percent_of_the_largest_component": 0.2}}}, "copper_calculated_likewise": {"Hall_coefficient_at_295_K_1e-10_m3_C": {"with_the_phonons'_scattering": {"r²SCAN": -0.399, "PBEsol": -0.389, "RPBE": -0.477}, "equal_mean_free_paths": {"r²SCAN": -0.357, "PBEsol": -0.358, "LAK": -0.35, "HSE06": -0.375}, "equal_relaxation_times": {"r²SCAN": -0.452, "PBEsol": -0.453, "LAK": -0.444, "HSE06": -0.472}}, "transverse_magnetoresistance_at_100_T_nm_percent": {"r²SCAN": 0.027, "PBEsol": 0.027, "LAK": 0.027, "HSE06": 0.028}}, "structure_in_r²SCAN": {"conventional_cell": {"lengths_A": [4.6475, 4.6475, 4.6475], "angles_deg": [90.0, 90.0, 90.0]}, "primitive_vectors_A": [[4.6475, 0.0, 0.0], [0.0, 4.6475, 0.0], [0.0, 0.0, 4.6475]], "fractional_sites": [["Sc", 0.0, 0.5, 0.5], ["Sc", 0.5, 0.0, 0.5], ["Sc", 0.5, 0.5, 0.0], ["Sn", 0.0, 0.0, 0.0], ["B", 0.5, 0.5, 0.5]]}, "notes_on_the_results": {"doubts": ["The mean Hall coefficient's sign depends on the scattering: r²SCAN's for equal paths is the opposite of that for equal times and the phonons' own scattering in r²SCAN, and so may be wrong.", "In r²SCAN its bands' parts of the mean Hall coefficient for equal paths nearly cancel, so unequal scattering could change even its sign."]}, "run_times": ["r²SCAN relaxation of the crystal, with a search for lower electronic states, in our DFT code (5 atoms): 37 s on 32 vCPUs (AMD EPYC 9755).", "r²SCAN Fermi sheets at 295 K, with their orbits in a magnetic field, in our DFT code, in which at least one calculation stopped for want of memory: 15 s on 16 vCPUs (AMD EPYC).", "r²SCAN Fermi sheets at 295 K, with their orbits in a magnetic field, in our DFT code (5 atoms): 144 s on 16 vCPUs (Intel Xeon).", "r²SCAN Fermi sheets at 0 K, with their orbits in a magnetic field, in our DFT code, 2 runs (5 atoms): 9 to 52 s each on 16 vCPUs (AMD EPYC, AMD EPYC 9755).", "PBEsol Fermi sheets at 295 K, with their orbits in a magnetic field, in our DFT code, in which at least one calculation stopped for want of memory: 19 s on 16 vCPUs (AMD EPYC 9755).", "PBEsol Fermi sheets at 295 K, with their orbits in a magnetic field, in our DFT code (5 atoms): 79 s on 16 vCPUs (AMD EPYC).", "PBEsol Fermi sheets at 0 K, with their orbits in a magnetic field, in our DFT code (5 atoms): 11 s on 16 vCPUs (AMD EPYC).", "LAK Fermi sheets at 295 K, with their orbits in a magnetic field, in our DFT code, in which at least one calculation stopped for want of memory: 38 s on 16 vCPUs (AMD EPYC).", "LAK Fermi sheets at 295 K, with their orbits in a magnetic field, in our DFT code (5 atoms): 42 s on 16 vCPUs (AMD EPYC).", "LAK Fermi sheets at 0 K, with their orbits in a magnetic field, in our DFT code (5 atoms): 18 s on 16 vCPUs (Intel Xeon).", "HSE06 Fermi sheets at 295 K, with their orbits in a magnetic field, in our DFT code, in which at least one calculation stopped for want of memory: 77 s on 16 vCPUs (Intel Xeon).", "HSE06 Fermi sheets at 295 K, with their orbits in a magnetic field, in our DFT code (5 atoms): 51 s on 16 vCPUs (AMD EPYC 9755).", "HSE06 Fermi sheets at 0 K, with their orbits in a magnetic field, in our DFT code (5 atoms): 18 s on 16 vCPUs (AMD EPYC).", "r²SCAN with spin–orbit coupling Fermi sheets at 295 K, with their orbits in a magnetic field, in our DFT code, in which at least one calculation stopped for want of memory: 52 s on 16 vCPUs (AMD EPYC).", "r²SCAN with spin–orbit coupling Fermi sheets at 295 K, with their orbits in a magnetic field, in our DFT code (5 atoms): 57 s on 16 vCPUs (AMD EPYC).", "r²SCAN with spin–orbit coupling Fermi sheets at 0 K, with their orbits in a magnetic field, in our DFT code (5 atoms): 29 s on 16 vCPUs (Intel Xeon).", "r²SCAN phonons and their Hall coefficient, in our DFT code (5 atoms): 1,633 s on 32 vCPUs (AMD EPYC).", "r²SCAN Fermi sheets at 295 K, for the sum over their triangles, in our DFT code, 2 runs (5 atoms): 152 to 608 s each on 16 vCPUs (AMD EPYC, Intel Xeon).", "PBEsol Fermi sheets at 295 K, for the sum over their triangles, in our DFT code, 2 runs (5 atoms): 237 to 359 s each on 16 vCPUs (AMD EPYC, Intel Xeon).", "LAK Fermi sheets at 295 K, for the sum over their triangles, in our DFT code, 2 runs (5 atoms): 198 to 720 s each on 16 vCPUs (AMD EPYC, Intel Xeon).", "HSE06 Fermi sheets at 295 K, for the sum over their triangles, in our DFT code, 2 runs (5 atoms): 258 to 454 s each on 16 vCPUs (AMD EPYC, Intel Xeon).", "r²SCAN with spin–orbit coupling Fermi sheets at 295 K, for the sum over their triangles, in our DFT code, in which at least one calculation stopped for want of memory, 2 runs: 39 to 65 s each on 16 vCPUs (AMD EPYC).", "r²SCAN with spin–orbit coupling Fermi sheets at 295 K, for the sum over their triangles, in our DFT code, 2 runs (5 atoms): 229 to 324 s each on 32 vCPUs (AMD EPYC, Intel Xeon)."]}